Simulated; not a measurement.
{"material": "ZrIr₂ on c-BN(110)", "family": "contacts to nitride semiconductors", "design": {"semiconductor": "c-BN", "face": "(110)", "contact": "ZrIr2"}, "name": "ZrIr₂ on c-BN(110)", "semiconductor": "c-BN", "semiconductor_face": "(110)", "contact": "ZrIr2", "contact_structure": "relaxed from COD 1522490", "contact_space_group": "Fd-3m", "spin": "none, so any magnetic order is left out", "terminating_element": null, "segregated_element": null, "method": "Periodic cells of alternating semiconductor and contact, each with two interfaces and its own orientation of the contact, which takes the strain. The learned potential PET-MAD chose each cell's endings and arrangement. Our DFT code then relaxed all but the semiconductor's middle in r²SCAN (PAW, 480 eV). A barrier joins r²SCAN's Fermi level to the bulk's HSE06 band edges through the electrostatic potential in that middle, with spin–orbit coupling in the valence edge. It and the interface energy are means of the cell's two interfaces. The interface energy is against the bulk semiconductor and the strained contact, whose strain energy is the learned potential's, at the chemical potentials given, which are in the middle of any range that is left free, and against the pure element for any added atoms. That with no reservoir has each cell at the potentials that favour it least, of those that the two crystals allow. A relaxation has settled once its forces are under 0.12 eV/Å and the next step promises under 0.03 eV, or once they are under 0.35 eV/Å and two steps have gained under 0.03 eV.", "check_against_measurements": {"summary": "This method failed its comparison with measurements on such contacts. Against published electron barriers of 13 contacts on GaN and AlN, it was 1.16 eV off (root mean square), though studies of n-type and p-type layers differ by more than that among themselves. Within one study, the difference between two contacts was 1.00 eV off, which is worse than the 0.42 eV of predicting none. AlGaN₂, BN, most compounds and interface energies are unchecked. That comparison came before the search was made to favour stoichiometric faces, and a rerun of most of its cases was still worse than predicting none. The calculated gaps of GaN and AlN are 3.15 and 5.61 eV, against a measured 3.43 (Liu et al., MRS Proceedings) and 6.02 (Physical Review B 82, 075208, 2010). So these values are this method's, and aren't known to be a real contact's.", "properties": {}}, "notes": ["every interface is clean and at 0 K; the search lets the outer 3 to 4 Å of each crystal mix, which for a reactive metal can take up most or all of the contact, as that may be only 11 Å thick", "the search is short and can miss the lowest arrangement, and the barriers have no image lowering or band bending", "the k-mesh is shifted to leave out the zone's centre, so states at a band's very edge aren't sampled; a negative barrier means that the Fermi level lies in the band, and its size is rough", "VASP supplied the band edges' small steps from the k-mesh to the true extrema, and the spin–orbit shift", "in choosing the cells, any more or less N than a stoichiometric face has was priced at whichever end of the semiconductor's range of chemical potentials favours it least"], "caution": "Some of these results are doubtful; see the notes after them.", "electron_barrier_eV": 2.75, "hole_barrier_eV": 3.04, "hse06_band_gap_eV": 5.78, "interface_energy_J_per_m2": 4.04, "interface_energy_with_no_reservoir_J_per_m2": 4.33, "values_are": "means over the cells", "cells_without_a_result": 0, "barrier_standard_error_eV": 0.17, "barrier_standard_error_is": "from these cells' scatter", "chemical_potentials_against_the_elements_eV": {"B": -1.32, "N": -1.32, "Zr": -1.12, "Ir": -0.56}, "cells": [{"contact_face": "(100)", "contact_strains_percent": [3.8, -2.1], "area_angstrom2": 55.4, "formula": "B82Ir28N82Zr16", "electron_barrier_eV": 2.83, "hole_barrier_eV": 2.95, "interface_energy_J_per_m2": 3.9, "k_mesh": [4, 4, 1], "largest_force_eV_per_angstrom": 0.248, "relaxation_settled": false, "thickest_mixed_layer_angstrom": 0.0, "contact_atoms": 44, "contact_atoms_over_3.6_angstrom_from_the_semiconductors": 28, "structure_from_the_learned_potential": {"lattice_angstrom": [[0.0, 7.227, 0.0], [-7.665, 0.0, 0.0], [-3.69, 2.209, 31.58]], "species": ["Ir", "Ir", "Ir", "Ir", "Zr", "Zr", "Ir", "Ir", "Ir", "Ir", "Zr", "Zr", "B", "N", "N", "B", "B", "N", "B", "N", "B", "B", "N", "N", "N", "B", "N", "B", "N", "N", "B", "B", "N", "B", "N", "N", "B", "N", "B", "B", "B", "N", "N", "B", "N", "N", "N", "N", "N", "N", "B", "B", "B", "B", "B", "B", "N", "N", "N", "N", "N", "N", "B", "B", "B", "B", "B", "B", "N", "N", "N", "N", "N", "N", "B", "B", "B", "B", "B", "B", "N", "N", "N", "N", "N", "N", "B", "B", "B", "B", "B", "B", "N", "N", "N", "N", "N", "N", "B", "B", "B", "B", "B", "B", "N", "N", "N", "N", "N", "N", "B", "B", "B", "B", "B", "B", "N", "N", "B", "N", "B", "N", "B", "N", "N", "B", "B", "B", "B", "B", "N", "N", "N", "N", "B", "B", "N", "B", "N", "B", "B", "B", "N", "N", "B", "B", "B", "N", "N", "B", "N", "N", "B", "B", "N", "B", "N", "B", "N", "B", "N", "N", "B", "N", "B", "B", "N", "B", "N", "N", "N", "N", "B", "B", "B", "N", "Zr", "Zr", "Ir", "Ir", "Ir", "Ir", "Zr", "Zr", "Ir", "Ir", "Ir", "Ir", "Zr", "Zr", "Ir", "Ir", "Ir", "Ir", "Zr", "Zr", "Ir", "Ir", "Ir", "Ir", "Zr", "Zr", "Ir", "Ir", "Ir", "Ir", "Zr", "Zr"], "cartesian_positions_angstrom": [[-1.597, 6.045, -10.924], [-5.612, 2.237, -10.684], [-3.917, 0.21, -10.613], [-7.505, 4.151, -10.368], [-2.541, 3.076, -9.938], [-6.498, 6.702, -9.27], [-3.338, 5.509, -9.007], [-1.769, 0.567, -9.064], [-7.441, 2.114, -8.645], [-5.511, 4.03, -8.595], [-1.079, 4.711, -7.903], [-4.044, 1.301, -7.912], [-1.429, 1.73, -7.212], [-2.417, 2.816, -7.136], [-7.533, 6.282, -7.148], [-4.136, 5.25, -7.127], [-6.293, 5.452, -7.006], [-5.078, 6.406, -6.968], [-6.372, 1.836, -6.969], [-5.28, 2.792, -6.948], [-2.558, 3.582, -5.82], [0.01, 7.17, -5.864], [-1.284, 0.854, -5.85], [-3.844, 4.5, -5.792], [-6.41, 0.901, -5.765], [-5.12, 3.589, -5.71], [-1.269, 4.446, -5.706], [-5.098, -0.011, -5.704], [-6.387, 4.516, -5.695], [-3.82, 0.824, -5.713], [-2.556, 0.153, -5.521], [-0.002, 3.784, -5.486], [-2.548, 6.295, -4.514], [-3.853, 5.4, -4.483], [-2.565, 2.69, -4.495], [-7.654, 2.681, -4.492], [-1.262, 5.417, -4.484], [-0.002, 6.327, -4.49], [-1.28, 1.809, -4.474], [-3.832, 1.803, -4.464], [-6.366, 1.786, -4.467], [-5.099, 2.703, -4.452], [-5.124, 6.317, -4.452], [-6.393, 5.441, -4.426], [-1.278, 4.517, -3.194], [-1.278, 0.903, -3.194], [-6.387, 4.517, -3.194], [-6.387, 0.903, -3.194], [-3.832, 4.517, -3.194], [-3.832, 0.903, -3.194], [0.0, 0.0, -3.194], [0.0, 3.613, -3.194], [-5.11, 0.0, -3.194], [-5.11, 3.613, -3.194], [-2.555, 0.0, -3.194], [-2.555, 3.613, -3.194], [0.0, 6.323, -1.916], [0.0, 2.71, -1.916], [-5.11, 6.323, -1.916], [-5.11, 2.71, -1.916], [-2.555, 6.323, -1.916], [-2.555, 2.71, -1.916], [-6.387, 1.807, -1.916], [-6.387, 5.42, -1.916], [-3.832, 1.807, -1.916], [-3.832, 5.42, -1.916], [-1.278, 1.807, -1.916], [-1.278, 5.42, -1.916], [-6.387, 0.903, -0.639], [-6.387, 4.517, -0.639], [-3.832, 0.903, -0.639], [-3.832, 4.517, -0.639], [-1.278, 0.903, -0.639], [-1.278, 4.517, -0.639], [-5.11, 3.613, -0.639], [-5.11, 7.227, -0.639], [-2.555, 3.613, -0.639], [-2.555, 7.227, -0.639], [0.0, 3.613, -0.639], [0.0, 7.227, -0.639], [-5.11, 2.71, 0.639], [-5.11, 6.323, 0.639], [-2.555, 2.71, 0.639], [-2.555, 6.323, 0.639], [-7.665, 2.71, 0.639], [-7.665, 6.323, 0.639], [-3.832, 5.42, 0.639], [-3.832, 1.807, 0.639], [-1.278, 5.42, 0.639], [-1.278, 1.807, 0.639], [-6.387, 5.42, 0.639], [-6.387, 1.807, 0.639], [-3.832, 4.517, 1.916], [-3.832, 0.903, 1.916], [-1.278, 4.517, 1.916], [-1.278, 0.903, 1.916], [-6.387, 4.517, 1.916], [-6.387, 0.903, 1.916], [-2.555, 0.0, 1.916], [-2.555, 3.613, 1.916], [0.0, 0.0, 1.916], [0.0, 3.613, 1.916], [-5.11, 0.0, 1.916], [-5.11, 3.613, 1.916], [-2.555, 6.323, 3.194], [-2.555, 2.71, 3.194], [0.0, 6.323, 3.194], [0.0, 2.71, 3.194], [-5.11, 6.323, 3.194], [-5.11, 2.71, 3.194], [-1.278, 1.807, 3.194], [-1.278, 5.42, 3.194], [-6.387, 1.807, 3.194], [-6.387, 5.42, 3.194], [-3.832, 1.807, 3.194], [-3.832, 5.42, 3.194], [-1.278, 4.524, 4.461], [-6.385, 0.913, 4.463], [-2.556, 3.619, 4.455], [-1.282, 0.909, 4.462], [0.002, 0.009, 4.456], [-3.834, 0.91, 4.475], [-7.662, 3.62, 4.456], [-6.384, 4.524, 4.479], [-3.837, 4.522, 4.472], [-5.111, 3.613, 4.467], [-5.111, 0.0, 4.47], [-2.557, 0.003, 4.461], [-6.392, 1.811, 5.719], [-1.289, 5.429, 5.722], [-0.001, 2.713, 5.736], [-2.562, 2.705, 5.736], [-0.001, 6.32, 5.741], [-5.115, 2.701, 5.749], [-1.278, 1.812, 5.721], [-3.838, 1.806, 5.742], [-5.111, 6.312, 5.762], [-3.834, 5.419, 5.741], [-2.571, 6.326, 5.75], [-6.388, 5.424, 5.748], [-0.009, -0.001, 6.983], [-2.553, 3.613, 6.988], [-1.283, 4.528, 6.991], [-6.393, 0.897, 6.997], [-0.004, 3.618, 7.004], [-5.116, 3.617, 7.005], [-5.108, -0.014, 7.023], [-1.283, 0.896, 7.005], [-3.835, 4.512, 7.028], [-2.565, 0.0, 7.018], [-6.392, 4.521, 7.045], [-3.84, 0.894, 7.031], [-6.385, 1.818, 8.244], [-1.26, 1.823, 8.247], [-2.543, 2.666, 8.268], [-1.283, 5.432, 8.263], [-7.666, 2.699, 8.277], [-3.823, 5.406, 8.314], [-5.112, 2.701, 8.304], [-3.834, 1.819, 8.301], [0.001, 6.308, 8.333], [-5.097, 6.276, 8.35], [-6.383, 5.407, 8.364], [-2.551, 6.325, 8.345], [-7.667, 0.18, 9.335], [-2.506, 3.615, 9.426], [-6.382, 0.849, 9.479], [-5.103, 3.7, 9.48], [-1.312, 4.502, 9.46], [-3.787, 4.404, 9.576], [-3.836, 0.918, 9.547], [-1.23, 0.964, 9.58], [-5.085, 0.014, 9.578], [-0.077, 3.635, 9.574], [-2.535, 0.187, 9.556], [-6.416, 4.415, 9.622], [-2.516, 5.414, 11.157], [-6.138, 1.888, 11.309], [-1.157, 2.463, 11.288], [-5.176, 6.229, 11.644], [-3.402, 1.029, 11.727], [-7.111, 4.614, 11.868], [-0.449, 7.192, 12.821], [-4.19, 3.589, 12.823], [-1.637, 4.287, 13.449], [-5.425, 0.667, 13.597], [-3.273, 6.431, 13.642], [-7.359, 2.602, 13.657], [-6.281, 5.325, 14.524], [-2.441, 1.747, 14.493], [-1.15, 6.19, 15.276], [-5.119, 2.73, 15.153], [-7.026, 0.905, 15.675], [-3.285, 4.604, 15.613], [-4.383, 7.209, 16.403], [-0.513, 3.552, 16.337], [-1.687, 0.898, 16.993], [-5.582, 4.466, 17.086], [-7.412, 6.36, 17.565], [-3.683, 2.63, 17.372], [-6.337, 1.775, 18.243], [-2.419, 5.384, 18.132], [-1.455, 2.783, 18.833], [-5.088, 6.183, 19.008], [-7.092, 4.435, 19.295], [-3.15, 0.767, 19.191], [-4.215, 3.505, 19.952], [-0.75, 7.144, 20.096]]}, "structure_relaxed_in_r2scan": {"lattice_angstrom": [[0.0, 7.227, 0.0], [-7.665, 0.0, 0.0], [-3.759, 2.07, 31.58]], "species": ["Ir", "Ir", "Ir", "Ir", "Zr", "Zr", "Ir", "Ir", "Ir", "Ir", "Zr", "Zr", "B", "N", "N", "B", "B", "N", "B", "N", "B", "B", "N", "N", "N", "B", "N", "B", "N", "N", "B", "B", "N", "B", "N", "N", "B", "N", "B", "B", "B", "N", "N", "B", "N", "N", "N", "N", "N", "N", "B", "B", "B", "B", "B", "B", "N", "N", "N", "N", "N", "N", "B", "B", "B", "B", "B", "B", "N", "N", "N", "N", "N", "N", "B", "B", "B", "B", "B", "B", "N", "N", "N", "N", "N", "N", "B", "B", "B", "B", "B", "B", "N", "N", "N", "N", "N", "N", "B", "B", "B", "B", "B", "B", "N", "N", "N", "N", "N", "N", "B", "B", "B", "B", "B", "B", "N", "N", "B", "N", "B", "N", "B", "N", "N", "B", "B", "B", "B", "B", "N", "N", "N", "N", "B", "B", "N", "B", "N", "B", "B", "B", "N", "N", "B", "B", "B", "N", "N", "B", "N", "N", "B", "B", "N", "B", "N", "B", "N", "B", "N", "N", "B", "N", "B", "B", "N", "B", "N", "N", "N", "N", "B", "B", "B", "N", "Zr", "Zr", "Ir", "Ir", "Ir", "Ir", "Zr", "Zr", "Ir", "Ir", "Ir", "Ir", "Zr", "Zr", "Ir", "Ir", "Ir", "Ir", "Zr", "Zr", "Ir", "Ir", "Ir", "Ir", "Zr", "Zr", "Ir", "Ir", "Ir", "Ir", "Zr", "Zr"], "cartesian_positions_angstrom": [[-1.474, 5.986, -10.81], [-5.451, 2.207, -10.68], [-3.751, 0.204, -10.615], [-7.51, 3.951, -10.525], [-2.425, 3.092, -9.887], [-6.438, 6.692, -9.257], [-3.29, 5.531, -8.953], [-1.731, 0.524, -8.952], [-7.345, 2.029, -8.704], [-5.542, 4.061, -8.636], [-0.98, 4.685, -7.9], [-4.031, 1.342, -7.91], [-1.43, 1.735, -7.202], [-2.405, 2.833, -7.154], [-7.551, 6.299, -7.126], [-4.151, 5.258, -7.123], [-6.304, 5.454, -7.005], [-5.09, 6.422, -6.973], [-6.379, 1.844, -6.942], [-5.293, 2.789, -6.941], [-2.55, 3.596, -5.833], [0.005, 7.189, -5.86], [-1.283, 0.879, -5.823], [-3.847, 4.508, -5.787], [-6.411, 0.908, -5.737], [-5.125, 3.598, -5.716], [-1.264, 4.454, -5.703], [-5.1, 0.008, -5.712], [-6.387, 4.523, -5.694], [-3.816, 0.844, -5.704], [-2.555, 0.163, -5.534], [0.003, 3.743, -5.538], [-2.544, 6.307, -4.508], [-3.846, 5.41, -4.505], [-2.562, 2.698, -4.487], [-7.664, 2.686, -4.475], [-1.258, 5.42, -4.501], [-0.004, 6.33, -4.488], [-1.289, 1.813, -4.491], [-3.828, 1.816, -4.481], [-6.384, 1.792, -4.468], [-5.108, 2.696, -4.45], [-5.119, 6.316, -4.447], [-6.394, 5.444, -4.45], [-1.278, 4.517, -3.194], [-1.278, 0.903, -3.194], [-6.387, 4.517, -3.194], [-6.387, 0.903, -3.194], [-3.832, 4.517, -3.194], [-3.832, 0.903, -3.194], [0.0, 0.0, -3.194], [0.0, 3.613, -3.194], [-5.11, 0.0, -3.194], [-5.11, 3.613, -3.194], [-2.555, 0.0, -3.194], [-2.555, 3.613, -3.194], [0.0, 6.323, -1.916], [0.0, 2.71, -1.916], [-5.11, 6.323, -1.916], [-5.11, 2.71, -1.916], [-2.555, 6.323, -1.916], [-2.555, 2.71, -1.916], [-6.387, 1.807, -1.916], [-6.387, 5.42, -1.916], [-3.832, 1.807, -1.916], [-3.832, 5.42, -1.916], [-1.278, 1.807, -1.916], [-1.278, 5.42, -1.916], [-6.387, 0.903, -0.639], [-6.387, 4.517, -0.639], [-3.832, 0.903, -0.639], [-3.832, 4.517, -0.639], [-1.278, 0.903, -0.639], [-1.278, 4.517, -0.639], [-5.11, 3.613, -0.639], [-5.11, 7.227, -0.639], [-2.555, 3.613, -0.639], [-2.555, 7.227, -0.639], [0.0, 3.613, -0.639], [0.0, 7.227, -0.639], [-5.11, 2.71, 0.639], [-5.11, 6.323, 0.639], [-2.555, 2.71, 0.639], [-2.555, 6.323, 0.639], [-7.665, 2.71, 0.639], [-7.665, 6.323, 0.639], [-3.832, 5.42, 0.639], [-3.832, 1.807, 0.639], [-1.278, 5.42, 0.639], [-1.278, 1.807, 0.639], [-6.387, 5.42, 0.639], [-6.387, 1.807, 0.639], [-3.832, 4.517, 1.916], [-3.832, 0.903, 1.916], [-1.278, 4.517, 1.916], [-1.278, 0.903, 1.916], [-6.387, 4.517, 1.916], [-6.387, 0.903, 1.916], [-2.555, 0.0, 1.916], [-2.555, 3.613, 1.916], [0.0, 0.0, 1.916], [0.0, 3.613, 1.916], [-5.11, 0.0, 1.916], [-5.11, 3.613, 1.916], [-2.555, 6.323, 3.194], [-2.555, 2.71, 3.194], [0.0, 6.323, 3.194], [0.0, 2.71, 3.194], [-5.11, 6.323, 3.194], [-5.11, 2.71, 3.194], [-1.278, 1.807, 3.194], [-1.278, 5.42, 3.194], [-6.387, 1.807, 3.194], [-6.387, 5.42, 3.194], [-3.832, 1.807, 3.194], [-3.832, 5.42, 3.194], [-1.282, 4.517, 4.466], [-6.381, 0.897, 4.463], [-2.558, 3.611, 4.464], [-1.273, 0.902, 4.468], [0.004, -0.002, 4.467], [-3.828, 0.905, 4.474], [-7.663, 3.618, 4.467], [-6.382, 4.516, 4.474], [-3.832, 4.516, 4.468], [-5.108, 3.611, 4.476], [-5.102, -0.004, 4.472], [-2.553, 0.0, 4.473], [-6.388, 1.804, 5.736], [-1.284, 5.426, 5.739], [0.001, 2.714, 5.738], [-2.554, 2.707, 5.739], [-0.001, 6.323, 5.75], [-5.116, 2.71, 5.756], [-1.273, 1.809, 5.736], [-3.84, 1.808, 5.752], [-5.116, 6.32, 5.754], [-3.837, 5.424, 5.746], [-2.561, 6.328, 5.756], [-6.388, 5.417, 5.758], [-0.002, 0.011, 6.996], [-2.551, 3.627, 6.979], [-1.277, 4.532, 7.004], [-6.384, 0.895, 7.001], [0.006, 3.625, 7.022], [-5.114, 3.632, 7.038], [-5.104, -0.012, 7.037], [-1.279, 0.905, 7.012], [-3.823, 4.523, 7.02], [-2.568, 0.014, 7.042], [-6.392, 4.529, 7.046], [-3.844, 0.907, 7.033], [-6.376, 1.828, 8.269], [-1.248, 1.835, 8.273], [-2.551, 2.677, 8.264], [-1.303, 5.441, 8.304], [-7.658, 2.717, 8.281], [-3.824, 5.426, 8.326], [-5.114, 2.722, 8.316], [-3.853, 1.824, 8.332], [-0.017, 6.307, 8.331], [-5.099, 6.282, 8.339], [-6.39, 5.411, 8.378], [-2.558, 6.346, 8.352], [-7.671, 0.18, 9.334], [-2.554, 3.71, 9.29], [-6.39, 0.833, 9.456], [-5.109, 3.681, 9.64], [-1.335, 4.477, 9.501], [-3.788, 4.442, 9.568], [-3.846, 0.928, 9.558], [-1.221, 0.972, 9.56], [-5.064, 0.0, 9.586], [-0.058, 3.627, 9.597], [-2.54, 0.205, 9.629], [-6.419, 4.464, 9.627], [-2.534, 5.364, 11.221], [-5.954, 1.801, 11.258], [-0.932, 2.346, 11.359], [-5.187, 6.205, 11.59], [-3.139, 0.798, 11.851], [-7.101, 4.629, 11.909], [-0.372, 7.129, 12.82], [-4.248, 3.504, 12.957], [-1.654, 4.094, 13.453], [-5.412, 0.604, 13.596], [-3.451, 6.134, 13.729], [-7.181, 2.657, 13.696], [-6.307, 5.259, 14.584], [-2.426, 1.576, 14.465], [-1.23, 6.11, 15.21], [-5.05, 2.521, 15.305], [-7.093, 0.8, 15.658], [-3.237, 4.383, 15.687], [-4.317, 7.07, 16.39], [-0.488, 3.43, 16.363], [-1.702, 0.748, 17.061], [-5.55, 4.365, 17.104], [-7.489, 6.144, 17.494], [-3.654, 2.515, 17.506], [-6.301, 1.581, 18.246], [-2.405, 5.238, 18.213], [-1.386, 2.64, 18.857], [-5.188, 6.222, 18.906], [-6.995, 4.3, 19.311], [-3.073, 0.671, 19.315], [-4.271, 3.338, 20.061], [-0.736, 6.955, 20.198]]}}, {"contact_face": "(110)", "contact_strains_percent": [-2.1, -2.1], "area_angstrom2": 36.9, "formula": "B60Ir22N60Zr12", "electron_barrier_eV": 2.42, "hole_barrier_eV": 3.37, "interface_energy_J_per_m2": 4.2, "k_mesh": [6, 4, 1], "largest_force_eV_per_angstrom": 0.258, "relaxation_settled": true, "thickest_mixed_layer_angstrom": 0.0, "contact_atoms": 34, "contact_atoms_over_3.6_angstrom_from_the_semiconductors": 26, "structure_from_the_learned_potential": {"lattice_angstrom": [[5.11, 0.0, 0.0], [0.0, 7.227, 0.0], [2.447, -0.193, 35.133]], "species": ["Zr", "Zr", "Ir", "Ir", "Ir", "Ir", "Zr", "Zr", "Ir", "Ir", "N", "N", "B", "B", "N", "N", "B", "B", "N", "N", "B", "B", "B", "N", "N", "B", "N", "N", "N", "B", "B", "N", "B", "B", "N", "N", "B", "N", "B", "B", "B", "N", "N", "B", "B", "N", "N", "N", "B", "B", "N", "N", "N", "N", "B", "B", "B", "B", "N", "N", "N", "N", "B", "B", "B", "B", "N", "N", "N", "N", "B", "B", "B", "B", "N", "N", "N", "N", "B", "B", "B", "B", "N", "N", "N", "N", "B", "B", "B", "B", "N", "N", "N", "N", "B", "B", "B", "B", "B", "N", "N", "B", "B", "B", "N", "N", "B", "B", "N", "N", "N", "B", "B", "N", "N", "N", "B", "B", "B", "B", "N", "N", "B", "B", "N", "N", "B", "B", "N", "N", "Ir", "Zr", "Ir", "Zr", "Ir", "Ir", "Zr", "Zr", "Ir", "Ir", "Ir", "Ir", "Zr", "Zr", "Ir", "Ir", "Ir", "Ir", "Zr", "Zr", "Ir", "Ir", "Ir", "Ir"], "cartesian_positions_angstrom": [[3.922, 3.35, -14.339], [1.37, 1.553, -14.271], [5.068, 5.836, -14.094], [2.495, 6.328, -14.093], [4.092, 0.842, -13.007], [1.594, 4.13, -12.92], [3.864, 5.106, -11.852], [1.29, 7.038, -11.681], [5.088, 2.719, -11.572], [2.534, 2.111, -11.397], [0.021, 6.151, -9.688], [2.545, 6.144, -9.683], [1.315, 1.897, -9.515], [3.814, 1.908, -9.476], [0.006, 2.657, -9.488], [2.561, 2.703, -9.408], [3.838, 5.493, -9.363], [1.283, 5.467, -9.362], [3.836, 0.823, -8.369], [1.282, 0.834, -8.37], [0.002, -0.012, -8.3], [2.561, -0.013, -8.298], [0.005, 3.598, -8.282], [1.278, 4.482, -8.277], [3.843, 4.494, -8.274], [2.561, 3.628, -8.251], [0.004, 6.314, -7.031], [2.558, 6.31, -7.032], [0.002, 2.685, -7.024], [3.838, 1.794, -7.009], [1.282, 1.794, -7.007], [2.561, 2.692, -7.006], [1.279, 5.42, -6.98], [3.839, 5.417, -6.975], [3.833, 0.884, -5.754], [1.28, 4.505, -5.744], [0.003, -0.007, -5.737], [1.279, 0.885, -5.751], [0.001, 3.606, -5.736], [2.556, -0.007, -5.739], [2.56, 3.605, -5.721], [3.835, 4.503, -5.737], [5.108, 6.322, -4.475], [3.832, 1.807, -4.462], [1.28, 5.419, -4.456], [0.001, 2.704, -4.477], [2.554, 2.704, -4.467], [2.558, 6.325, -4.48], [1.28, 1.806, -4.462], [3.832, 5.417, -4.459], [3.832, 4.517, -3.194], [3.832, 0.903, -3.194], [1.278, 4.517, -3.194], [1.278, 0.903, -3.194], [0.0, 0.0, -3.194], [0.0, 3.613, -3.194], [2.555, 0.0, -3.194], [2.555, 3.613, -3.194], [0.0, 6.323, -1.916], [0.0, 2.71, -1.916], [2.555, 6.323, -1.916], [2.555, 2.71, -1.916], [1.278, 1.807, -1.916], [1.278, 5.42, -1.916], [3.832, 1.807, -1.916], [3.832, 5.42, -1.916], [1.278, 0.903, -0.639], [1.278, 4.517, -0.639], [3.832, 0.903, -0.639], [3.832, 4.517, -0.639], [2.555, 3.613, -0.639], [2.555, 7.227, -0.639], [5.11, 3.613, -0.639], [5.11, 7.227, -0.639], [2.555, 2.71, 0.639], [2.555, 6.323, 0.639], [0.0, 2.71, 0.639], [0.0, 6.323, 0.639], [3.832, 5.42, 0.639], [3.832, 1.807, 0.639], [1.278, 5.42, 0.639], [1.278, 1.807, 0.639], [3.832, 4.517, 1.916], [3.832, 0.903, 1.916], [1.278, 4.517, 1.916], [1.278, 0.903, 1.916], [0.0, 0.0, 1.916], [0.0, 3.613, 1.916], [2.555, 0.0, 1.916], [2.555, 3.613, 1.916], [0.0, 6.323, 3.194], [0.0, 2.71, 3.194], [2.555, 6.323, 3.194], [2.555, 2.71, 3.194], [1.278, 1.807, 3.194], [1.278, 5.42, 3.194], [3.832, 1.807, 3.194], [3.832, 5.42, 3.194], [0.0, -0.014, 4.46], [1.276, 0.89, 4.469], [3.833, 0.893, 4.473], [2.556, -0.016, 4.456], [2.556, 3.612, 4.464], [5.112, 3.616, 4.463], [1.279, 4.513, 4.48], [3.832, 4.511, 4.482], [1.276, 1.806, 5.704], [3.834, 1.809, 5.71], [2.558, 6.307, 5.745], [-0.003, 6.3, 5.751], [-0.001, 2.703, 5.758], [3.831, 5.409, 5.74], [1.281, 5.413, 5.739], [2.554, 2.697, 5.756], [3.831, 0.887, 6.998], [1.271, 0.861, 6.998], [2.558, 0.013, 6.993], [5.1, -0.011, 7.019], [-0.003, 3.621, 7.037], [2.554, 3.614, 7.032], [1.277, 4.467, 7.082], [3.827, 4.464, 7.095], [1.27, 1.87, 8.06], [3.822, 1.894, 8.087], [2.558, 6.344, 8.182], [5.106, 6.305, 8.239], [3.813, 5.536, 8.231], [1.299, 5.532, 8.246], [2.53, 2.553, 8.374], [0.007, 2.551, 8.393], [2.508, 5.618, 10.159], [1.266, 3.263, 10.374], [5.043, 6.022, 10.375], [3.848, 1.366, 10.56], [1.502, 0.535, 11.43], [3.933, 4.038, 11.564], [1.289, 4.963, 12.958], [3.86, 6.718, 12.973], [4.95, 1.997, 12.954], [2.374, 2.484, 13.053], [4.023, 4.151, 14.195], [1.44, 0.267, 14.099], [1.3, 3.177, 15.604], [3.846, 1.367, 15.557], [2.412, 5.643, 15.702], [4.962, 6.106, 15.696], [1.457, 0.632, 16.773], [4.015, 3.924, 16.848], [3.854, 6.78, 18.212], [1.302, 4.976, 18.222], [4.969, 2.024, 18.365], [2.417, 2.476, 18.376], [4.016, 4.209, 19.519], [1.454, 0.259, 19.452]]}, "structure_relaxed_in_r2scan": {"lattice_angstrom": [[5.11, 0.0, 0.0], [0.0, 7.227, 0.0], [2.481, -0.141, 35.058]], "species": ["Zr", "Zr", "Ir", "Ir", "Ir", "Ir", "Zr", "Zr", "Ir", "Ir", "N", "N", "B", "B", "N", "N", "B", "B", "N", "N", "B", "B", "B", "N", "N", "B", "N", "N", "N", "B", "B", "N", "B", "B", "N", "N", "B", "N", "B", "B", "B", "N", "N", "B", "B", "N", "N", "N", "B", "B", "N", "N", "N", "N", "B", "B", "B", "B", "N", "N", "N", "N", "B", "B", "B", "B", "N", "N", "N", "N", "B", "B", "B", "B", "N", "N", "N", "N", "B", "B", "B", "B", "N", "N", "N", "N", "B", "B", "B", "B", "N", "N", "N", "N", "B", "B", "B", "B", "B", "N", "N", "B", "B", "B", "N", "N", "B", "B", "N", "N", "N", "B", "B", "N", "N", "N", "B", "B", "B", "B", "N", "N", "B", "B", "N", "N", "B", "B", "N", "N", "Ir", "Zr", "Ir", "Zr", "Ir", "Ir", "Zr", "Zr", "Ir", "Ir", "Ir", "Ir", "Zr", "Zr", "Ir", "Ir", "Ir", "Ir", "Zr", "Zr", "Ir", "Ir", "Ir", "Ir"], "cartesian_positions_angstrom": [[3.969, 3.301, -14.343], [1.411, 1.485, -14.236], [5.076, 5.743, -14.147], [2.512, 6.292, -14.145], [4.16, 0.718, -12.989], [1.612, 4.162, -12.798], [3.914, 5.025, -11.808], [1.347, 6.965, -11.689], [5.105, 2.638, -11.619], [2.588, 2.023, -11.445], [0.02, 6.218, -9.645], [2.524, 6.205, -9.63], [1.323, 1.922, -9.517], [3.797, 1.923, -9.516], [0.008, 2.68, -9.506], [2.559, 2.743, -9.433], [3.827, 5.492, -9.413], [1.272, 5.506, -9.354], [3.829, 0.863, -8.356], [1.285, 0.865, -8.348], [-0.0, 0.003, -8.355], [2.556, -0.01, -8.351], [-0.004, 3.618, -8.307], [1.271, 4.505, -8.269], [3.839, 4.517, -8.266], [2.56, 3.648, -8.277], [0.004, 6.33, -7.028], [2.559, 6.323, -7.027], [-0.001, 2.7, -7.023], [3.832, 1.801, -7.029], [1.28, 1.802, -7.032], [2.556, 2.706, -7.002], [1.276, 5.431, -6.997], [3.841, 5.426, -7.002], [3.828, 0.894, -5.755], [1.28, 4.515, -5.743], [-0.005, -0.003, -5.749], [1.274, 0.893, -5.757], [0.004, 3.604, -5.741], [2.552, -0.005, -5.75], [2.557, 3.603, -5.732], [3.837, 4.511, -5.737], [5.107, 6.321, -4.466], [3.83, 1.803, -4.474], [1.274, 5.419, -4.468], [-0.004, 2.706, -4.465], [2.551, 2.702, -4.459], [2.551, 6.321, -4.467], [1.272, 1.802, -4.476], [3.83, 5.419, -4.467], [3.832, 4.517, -3.194], [3.832, 0.903, -3.194], [1.278, 4.517, -3.194], [1.278, 0.903, -3.194], [0.0, 0.0, -3.194], [0.0, 3.613, -3.194], [2.555, 0.0, -3.194], [2.555, 3.613, -3.194], [0.0, 6.323, -1.916], [0.0, 2.71, -1.916], [2.555, 6.323, -1.916], [2.555, 2.71, -1.916], [1.278, 1.807, -1.916], [1.278, 5.42, -1.916], [3.832, 1.807, -1.916], [3.832, 5.42, -1.916], [1.278, 0.903, -0.639], [1.278, 4.517, -0.639], [3.832, 0.903, -0.639], [3.832, 4.517, -0.639], [2.555, 3.613, -0.639], [2.555, 7.227, -0.639], [5.11, 3.613, -0.639], [5.11, 7.227, -0.639], [2.555, 2.71, 0.639], [2.555, 6.323, 0.639], [0.0, 2.71, 0.639], [0.0, 6.323, 0.639], [3.832, 5.42, 0.639], [3.832, 1.807, 0.639], [1.278, 5.42, 0.639], [1.278, 1.807, 0.639], [3.832, 4.517, 1.916], [3.832, 0.903, 1.916], [1.278, 4.517, 1.916], [1.278, 0.903, 1.916], [0.0, 0.0, 1.916], [0.0, 3.613, 1.916], [2.555, 0.0, 1.916], [2.555, 3.613, 1.916], [0.0, 6.323, 3.194], [0.0, 2.71, 3.194], [2.555, 6.323, 3.194], [2.555, 2.71, 3.194], [1.278, 1.807, 3.194], [1.278, 5.42, 3.194], [3.832, 1.807, 3.194], [3.832, 5.42, 3.194], [0.004, -0.006, 4.47], [1.281, 0.905, 4.469], [3.84, 0.904, 4.467], [2.561, -0.006, 4.467], [2.56, 3.624, 4.471], [5.108, 3.623, 4.472], [1.278, 4.516, 4.476], [3.834, 4.524, 4.483], [1.278, 1.831, 5.715], [3.841, 1.824, 5.727], [2.559, 6.326, 5.743], [0.004, 6.32, 5.752], [0.003, 2.73, 5.752], [3.835, 5.423, 5.762], [1.284, 5.42, 5.756], [2.561, 2.724, 5.747], [3.845, 0.922, 6.995], [1.276, 0.902, 6.99], [2.569, 0.05, 7.01], [5.107, 0.02, 7.032], [0.012, 3.638, 7.077], [2.556, 3.625, 7.07], [1.29, 4.507, 7.079], [3.834, 4.492, 7.09], [1.284, 1.916, 8.054], [3.84, 1.894, 8.153], [2.569, 6.379, 8.182], [5.12, 6.323, 8.241], [3.81, 5.554, 8.249], [1.321, 5.565, 8.25], [2.533, 2.612, 8.339], [0.037, 2.621, 8.354], [2.58, 5.573, 10.189], [1.352, 3.246, 10.392], [5.088, 6.039, 10.38], [3.883, 1.261, 10.508], [1.552, 0.484, 11.449], [4.065, 4.081, 11.621], [1.354, 4.965, 12.959], [3.92, 6.75, 13.026], [5.017, 1.982, 12.894], [2.447, 2.511, 12.978], [4.105, 4.068, 14.245], [1.526, 0.35, 14.114], [1.364, 3.165, 15.546], [3.908, 1.377, 15.589], [2.459, 5.626, 15.597], [5.019, 6.118, 15.605], [1.52, 0.566, 16.759], [4.055, 4.03, 16.9], [3.905, 6.75, 18.224], [1.339, 4.966, 18.183], [4.996, 1.987, 18.242], [2.448, 2.497, 18.279], [4.097, 4.079, 19.566], [1.523, 0.324, 19.414]]}}, {"contact_face": "(100)", "contact_strains_percent": [3.8, -2.1], "area_angstrom2": 55.4, "formula": "B82Ir24N82Zr14", "electron_barrier_eV": 2.99, "hole_barrier_eV": 2.79, "interface_energy_J_per_m2": 4.02, "rough_electron_barriers_at_the_semiconductors_upper_and_lower_faces_from_the_field_in_its_middle_eV": [3.07, 2.91], "k_mesh": [6, 4, 1], "largest_force_eV_per_angstrom": 0.366, "relaxation_settled": false, "thickest_mixed_layer_angstrom": 0.0, "contact_atoms": 38, "contact_atoms_over_3.6_angstrom_from_the_semiconductors": 22, "structure_from_the_learned_potential": {"lattice_angstrom": [[5.11, 0.0, 0.0], [0.0, 10.84, 0.0], [1.54, -4.53, 29.787]], "species": ["Ir", "Ir", "Ir", "Ir", "Zr", "Zr", "Ir", "Ir", "Ir", "Ir", "Zr", "Zr", "B", "N", "N", "N", "B", "B", "B", "N", "N", "B", "B", "N", "N", "N", "N", "B", "N", "N", "B", "B", "B", "B", "B", "N", "B", "N", "N", "B", "B", "N", "N", "B", "N", "B", "B", "N", "N", "B", "N", "N", "B", "N", "N", "B", "B", "B", "N", "N", "N", "N", "N", "N", "B", "B", "B", "B", "B", "B", "N", "N", "N", "N", "N", "N", "B", "B", "B", "B", "B", "B", "N", "N", "N", "N", "N", "N", "B", "B", "B", "B", "B", "B", "N", "N", "N", "N", "N", "N", "B", "B", "B", "B", "B", "B", "N", "N", "N", "N", "N", "N", "B", "B", "B", "B", "B", "B", "N", "N", "N", "N", "N", "N", "B", "B", "B", "B", "B", "B", "B", "B", "B", "N", "N", "B", "N", "N", "B", "N", "B", "N", "B", "N", "B", "N", "N", "B", "N", "B", "N", "B", "B", "N", "B", "N", "B", "N", "B", "N", "B", "B", "N", "B", "N", "N", "N", "B", "N", "B", "B", "B", "B", "N", "N", "N", "Zr", "Ir", "Zr", "Ir", "Ir", "Ir", "Zr", "Zr", "Ir", "Ir", "Ir", "Ir", "Zr", "Zr", "Ir", "Ir", "Ir", "Ir", "Zr", "Zr", "Ir", "Ir", "Ir", "Ir", "Zr", "Zr"], "cartesian_positions_angstrom": [[3.638, 5.128, -12.402], [1.042, 4.532, -12.269], [3.499, 10.732, -12.13], [0.921, 10.2, -11.923], [2.151, 7.805, -11.372], [2.157, 2.094, -11.234], [4.631, 3.321, -10.52], [5.091, 6.335, -10.524], [4.419, 8.862, -10.372], [4.708, 0.769, -9.973], [2.426, 5.102, -10.001], [2.335, 10.237, -9.296], [0.04, 7.302, -8.422], [1.162, 0.943, -8.331], [3.848, 8.118, -8.33], [1.329, 8.167, -8.316], [5.05, 3.674, -8.303], [2.566, 7.347, -8.215], [0.081, -0.012, -8.205], [1.275, 4.409, -8.237], [3.76, 4.47, -8.222], [2.537, 3.695, -8.015], [1.241, 1.755, -7.061], [0.01, 6.299, -7.082], [5.078, 2.683, -7.058], [2.55, 6.314, -7.05], [2.547, 2.606, -7.042], [3.828, 9.026, -7.035], [5.091, 9.917, -7.035], [2.573, 9.882, -7.02], [1.265, 5.417, -7.029], [3.835, 5.44, -7.022], [1.32, 9.018, -7.016], [3.829, 1.94, -6.795], [2.543, 10.794, -5.784], [1.266, 0.877, -5.765], [0.005, 7.209, -5.763], [3.831, 0.879, -5.777], [3.841, 8.104, -5.761], [0.004, -0.028, -5.737], [2.555, 7.226, -5.731], [1.272, 8.113, -5.746], [1.275, 4.512, -5.742], [5.105, 3.633, -5.715], [3.827, 4.52, -5.731], [2.549, 3.645, -5.662], [1.271, 1.791, -4.47], [2.558, 9.93, -4.476], [-0.004, 9.928, -4.473], [3.832, 9.021, -4.468], [5.108, 2.713, -4.473], [0.004, 6.317, -4.478], [1.28, 9.029, -4.465], [2.553, 2.703, -4.468], [2.553, 6.318, -4.473], [3.836, 5.426, -4.447], [1.276, 5.423, -4.449], [3.836, 1.809, -4.437], [3.832, 4.517, -3.194], [3.832, 8.13, -3.194], [3.832, 0.903, -3.194], [1.278, 4.517, -3.194], [1.278, 8.13, -3.194], [1.278, 0.903, -3.194], [0.0, 7.227, -3.194], [0.0, 0.0, -3.194], [0.0, 3.613, -3.194], [2.555, 7.227, -3.194], [2.555, 0.0, -3.194], [2.555, 3.613, -3.194], [0.0, 6.323, -1.916], [0.0, 9.936, -1.916], [0.0, 2.71, -1.916], [2.555, 6.323, -1.916], [2.555, 9.936, -1.916], [2.555, 2.71, -1.916], [1.278, 9.033, -1.916], [1.278, 1.807, -1.916], [1.278, 5.42, -1.916], [3.832, 9.033, -1.916], [3.832, 1.807, -1.916], [3.832, 5.42, -1.916], [1.278, 8.13, -0.639], [1.278, 0.903, -0.639], [1.278, 4.517, -0.639], [3.832, 8.13, -0.639], [3.832, 0.903, -0.639], [3.832, 4.517, -0.639], [2.555, 0.0, -0.639], [2.555, 3.613, -0.639], [2.555, 7.227, -0.639], [5.11, 0.0, -0.639], [5.11, 3.613, -0.639], [5.11, 7.227, -0.639], [2.555, 9.936, 0.639], [2.555, 2.71, 0.639], [2.555, 6.323, 0.639], [0.0, 9.936, 0.639], [0.0, 2.71, 0.639], [0.0, 6.323, 0.639], [3.832, 1.807, 0.639], [3.832, 5.42, 0.639], [3.832, 9.033, 0.639], [1.278, 1.807, 0.639], [1.278, 5.42, 0.639], [1.278, 9.033, 0.639], [3.832, 0.903, 1.916], [3.832, 4.517, 1.916], [3.832, 8.13, 1.916], [1.278, 0.903, 1.916], [1.278, 4.517, 1.916], [1.278, 8.13, 1.916], [0.0, 3.613, 1.916], [0.0, 7.227, 1.916], [0.0, 0.0, 1.916], [2.555, 3.613, 1.916], [2.555, 7.227, 1.916], [2.555, 0.0, 1.916], [0.0, 2.71, 3.194], [0.0, 6.323, 3.194], [0.0, 9.936, 3.194], [2.555, 2.71, 3.194], [2.555, 6.323, 3.194], [2.555, 9.936, 3.194], [1.278, 5.42, 3.194], [1.278, 9.033, 3.194], [1.278, 1.807, 3.194], [3.832, 5.42, 3.194], [3.832, 9.033, 3.194], [3.832, 1.807, 3.194], [0.001, 7.236, 4.443], [2.553, 7.225, 4.456], [5.107, 3.607, 4.457], [1.276, 8.129, 4.471], [1.277, 0.905, 4.468], [5.111, 0.002, 4.459], [3.831, 8.125, 4.461], [3.83, 0.902, 4.467], [2.554, 0.001, 4.463], [3.832, 4.514, 4.476], [2.556, 3.61, 4.469], [1.275, 4.516, 4.479], [3.832, 9.052, 5.704], [5.11, 2.713, 5.728], [1.279, 1.802, 5.721], [2.568, 6.311, 5.732], [5.104, 9.923, 5.739], [3.834, 1.798, 5.734], [2.555, 2.703, 5.748], [3.823, 5.402, 5.749], [2.557, 9.922, 5.756], [1.292, 5.412, 5.745], [1.278, 9.039, 5.751], [5.104, 6.305, 5.771], [0.023, 7.355, 6.856], [1.262, 0.85, 6.981], [2.564, 7.248, 6.997], [1.283, 8.074, 6.993], [5.099, 3.617, 7.003], [3.825, 0.893, 7.014], [5.102, -0.019, 7.016], [2.551, -0.014, 7.048], [3.865, 8.134, 7.043], [2.551, 3.57, 7.047], [1.27, 4.509, 7.054], [3.826, 4.499, 7.07], [5.104, 2.679, 8.18], [3.868, 9.21, 8.185], [2.562, 6.326, 8.203], [1.205, 1.738, 8.182], [1.35, 5.481, 8.248], [3.854, 1.828, 8.28], [3.766, 5.45, 8.293], [2.515, 2.599, 8.296], [5.067, 10.044, 8.348], [2.644, 9.977, 8.348], [1.234, 8.622, 9.234], [0.053, 5.91, 9.775], [1.174, 3.396, 9.851], [0.025, 0.687, 9.943], [2.603, 0.094, 10.254], [2.657, 5.661, 10.334], [3.718, 8.619, 11.276], [3.752, 3.185, 11.507], [1.203, 7.333, 11.804], [1.388, 1.811, 12.022], [0.898, 10.004, 12.062], [0.94, 4.712, 12.203], [3.783, 0.417, 12.931], [3.667, 5.91, 13.002], [2.442, 8.744, 13.781], [2.42, 3.483, 13.961], [5.011, 8.186, 13.893], [4.976, 2.907, 13.938], [1.21, 0.44, 14.774], [1.109, 5.852, 15.001], [3.963, 9.974, 15.527], [3.873, 4.525, 15.879], [3.438, 7.259, 15.828], [3.476, 1.822, 15.782], [1.124, 8.563, 16.584], [1.13, 3.073, 16.658]]}, "structure_relaxed_in_r2scan": {"lattice_angstrom": [[5.11, 0.0, 0.0], [0.0, 10.84, 0.0], [1.658, -4.614, 29.78]], "species": ["Ir", "Ir", "Ir", "Ir", "Zr", "Zr", "Ir", "Ir", "Ir", "Ir", "Zr", "Zr", "B", "N", "N", "N", "B", "B", "B", "N", "N", "B", "B", "N", "N", "N", "N", "B", "N", "N", "B", "B", "B", "B", "B", "N", "B", "N", "N", "B", "B", "N", "N", "B", "N", "B", "B", "N", "N", "B", "N", "N", "B", "N", "N", "B", "B", "B", "N", "N", "N", "N", "N", "N", "B", "B", "B", "B", "B", "B", "N", "N", "N", "N", "N", "N", "B", "B", "B", "B", "B", "B", "N", "N", "N", "N", "N", "N", "B", "B", "B", "B", "B", "B", "N", "N", "N", "N", "N", "N", "B", "B", "B", "B", "B", "B", "N", "N", "N", "N", "N", "N", "B", "B", "B", "B", "B", "B", "N", "N", "N", "N", "N", "N", "B", "B", "B", "B", "B", "B", "B", "B", "B", "N", "N", "B", "N", "N", "B", "N", "B", "N", "B", "N", "B", "N", "N", "B", "N", "B", "N", "B", "B", "N", "B", "N", "B", "N", "B", "N", "B", "B", "N", "B", "N", "N", "N", "B", "N", "B", "B", "B", "B", "N", "N", "N", "Zr", "Ir", "Zr", "Ir", "Ir", "Ir", "Zr", "Zr", "Ir", "Ir", "Ir", "Ir", "Zr", "Zr", "Ir", "Ir", "Ir", "Ir", "Zr", "Zr", "Ir", "Ir", "Ir", "Ir", "Zr", "Zr"], "cartesian_positions_angstrom": [[3.515, 5.154, -12.368], [0.907, 4.607, -12.252], [3.366, 10.769, -12.057], [0.795, 10.235, -11.931], [2.026, 7.855, -11.314], [1.998, 2.123, -11.25], [4.548, 3.379, -10.468], [4.975, 6.361, -10.497], [4.354, 8.882, -10.346], [4.596, 0.799, -9.93], [2.33, 5.105, -9.995], [2.249, 10.297, -9.218], [0.03, 7.319, -8.438], [1.146, 0.946, -8.3], [3.851, 8.157, -8.306], [1.328, 8.192, -8.306], [5.059, 3.628, -8.296], [2.576, 7.386, -8.239], [-0.053, 0.103, -8.134], [1.28, 4.392, -8.214], [3.763, 4.456, -8.225], [2.552, 3.685, -7.985], [1.253, 1.776, -7.051], [0.008, 6.324, -7.082], [5.099, 2.683, -7.026], [2.552, 6.332, -7.07], [2.565, 2.606, -7.023], [3.816, 9.052, -7.035], [5.08, 9.946, -7.005], [2.56, 9.912, -6.992], [1.263, 5.439, -7.054], [3.837, 5.459, -7.059], [1.301, 9.05, -7.015], [3.862, 1.835, -6.922], [2.534, 10.83, -5.781], [1.257, 0.895, -5.741], [-0.001, 7.23, -5.774], [3.826, 0.884, -5.745], [3.834, 8.118, -5.753], [-0.006, -0.009, -5.721], [2.554, 7.235, -5.758], [1.272, 8.118, -5.748], [1.289, 4.528, -5.74], [5.116, 3.629, -5.749], [3.834, 4.524, -5.743], [2.56, 3.628, -5.706], [1.274, 1.804, -4.474], [2.549, 9.94, -4.472], [-0.003, 9.926, -4.459], [3.823, 9.026, -4.476], [5.107, 2.714, -4.476], [-0.002, 6.323, -4.479], [1.278, 9.024, -4.475], [2.559, 2.709, -4.469], [2.56, 6.327, -4.478], [3.837, 5.423, -4.472], [1.277, 5.431, -4.464], [3.835, 1.806, -4.463], [3.832, 4.517, -3.194], [3.832, 8.13, -3.194], [3.832, 0.903, -3.194], [1.278, 4.517, -3.194], [1.278, 8.13, -3.194], [1.278, 0.903, -3.194], [0.0, 7.227, -3.194], [0.0, 0.0, -3.194], [0.0, 3.613, -3.194], [2.555, 7.227, -3.194], [2.555, 0.0, -3.194], [2.555, 3.613, -3.194], [0.0, 6.323, -1.916], [0.0, 9.936, -1.916], [0.0, 2.71, -1.916], [2.555, 6.323, -1.916], [2.555, 9.936, -1.916], [2.555, 2.71, -1.916], [1.278, 9.033, -1.916], [1.278, 1.807, -1.916], [1.278, 5.42, -1.916], [3.832, 9.033, -1.916], [3.832, 1.807, -1.916], [3.832, 5.42, -1.916], [1.278, 8.13, -0.639], [1.278, 0.903, -0.639], [1.278, 4.517, -0.639], [3.832, 8.13, -0.639], [3.832, 0.903, -0.639], [3.832, 4.517, -0.639], [2.555, 0.0, -0.639], [2.555, 3.613, -0.639], [2.555, 7.227, -0.639], [5.11, 0.0, -0.639], [5.11, 3.613, -0.639], [5.11, 7.227, -0.639], [2.555, 9.936, 0.639], [2.555, 2.71, 0.639], [2.555, 6.323, 0.639], [0.0, 9.936, 0.639], [0.0, 2.71, 0.639], [0.0, 6.323, 0.639], [3.832, 1.807, 0.639], [3.832, 5.42, 0.639], [3.832, 9.033, 0.639], [1.278, 1.807, 0.639], [1.278, 5.42, 0.639], [1.278, 9.033, 0.639], [3.832, 0.903, 1.916], [3.832, 4.517, 1.916], [3.832, 8.13, 1.916], [1.278, 0.903, 1.916], [1.278, 4.517, 1.916], [1.278, 8.13, 1.916], [0.0, 3.613, 1.916], [0.0, 7.227, 1.916], [0.0, 0.0, 1.916], [2.555, 3.613, 1.916], [2.555, 7.227, 1.916], [2.555, 0.0, 1.916], [0.0, 2.71, 3.194], [0.0, 6.323, 3.194], [0.0, 9.936, 3.194], [2.555, 2.71, 3.194], [2.555, 6.323, 3.194], [2.555, 9.936, 3.194], [1.278, 5.42, 3.194], [1.278, 9.033, 3.194], [1.278, 1.807, 3.194], [3.832, 5.42, 3.194], [3.832, 9.033, 3.194], [3.832, 1.807, 3.194], [0.006, 7.231, 4.457], [2.557, 7.222, 4.464], [5.111, 3.612, 4.471], [1.281, 8.128, 4.461], [1.28, 0.912, 4.473], [5.114, 0.006, 4.471], [3.837, 8.126, 4.468], [3.833, 0.907, 4.475], [2.556, 0.002, 4.478], [3.832, 4.517, 4.482], [2.556, 3.609, 4.481], [1.281, 4.524, 4.478], [3.839, 9.055, 5.73], [5.106, 2.725, 5.738], [1.277, 1.814, 5.746], [2.575, 6.324, 5.732], [5.113, 9.935, 5.743], [3.832, 1.811, 5.761], [2.554, 2.721, 5.766], [3.821, 5.414, 5.766], [2.562, 9.93, 5.76], [1.297, 5.431, 5.748], [1.281, 9.04, 5.759], [5.102, 6.308, 5.766], [0.024, 7.334, 6.883], [1.274, 0.857, 6.997], [2.562, 7.266, 6.994], [1.276, 8.081, 6.974], [5.096, 3.636, 7.036], [3.838, 0.904, 7.026], [5.114, -0.012, 7.041], [2.568, 0.002, 7.057], [3.866, 8.146, 7.039], [2.554, 3.595, 7.082], [1.274, 4.534, 7.056], [3.824, 4.531, 7.09], [5.104, 2.693, 8.201], [3.879, 9.2, 8.236], [2.556, 6.38, 8.213], [1.211, 1.752, 8.182], [1.337, 5.536, 8.224], [3.863, 1.828, 8.296], [3.766, 5.497, 8.327], [2.533, 2.609, 8.309], [5.093, 10.026, 8.35], [2.662, 9.975, 8.323], [1.281, 8.61, 9.184], [0.125, 5.85, 9.819], [1.202, 3.351, 9.881], [0.079, 0.671, 10.001], [2.659, 0.024, 10.264], [2.788, 5.574, 10.457], [3.734, 8.605, 11.359], [3.773, 3.156, 11.538], [1.276, 7.271, 11.833], [1.437, 1.793, 12.053], [0.97, 9.975, 12.1], [0.924, 4.673, 12.259], [3.824, 0.398, 12.985], [3.685, 5.843, 13.107], [2.467, 8.668, 13.828], [2.47, 3.414, 13.985], [5.044, 8.126, 13.935], [5.036, 2.856, 13.986], [1.236, 0.407, 14.813], [1.132, 5.769, 15.044], [3.946, 9.909, 15.566], [3.889, 4.486, 15.897], [3.465, 7.212, 15.865], [3.534, 1.773, 15.804], [1.134, 8.51, 16.573], [1.151, 3.047, 16.687]]}}], "notes_on_the_results": {"notes": ["the relaxation of cells 1 and 3 stopped before it had settled, so those values aren't a fully relaxed interface's", "the search could add or remove atoms at the chemical potentials given, as if from a reservoir, and the interface energy includes what that gained; had the two crystals been their only source, with pure elements left over, the same cells would give 4.33 J/m², or less if those elements reacted in turn"]}, "run_times": ["structure search with the learned potential PET-MAD, 3 runs (154 to 208 atoms): 572 to 1,638 s each on 16 vCPUs (AMD EPYC, Intel Xeon).", "r²SCAN relaxation in our DFT code, 3 runs (154 to 208 atoms): 416 to 1,312 s each on 16 vCPUs (AMD EPYC, Intel Xeon).", "r²SCAN single point in our DFT code (208 atoms): 1,624 s on 16 vCPUs (Intel Xeon).", "r²SCAN single point in our DFT code, 2 runs (154 to 202 atoms): 127 to 217 s each on 16 vCPUs (Intel Xeon)."]}